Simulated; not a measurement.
{"formula": "La5SnTe4", "space_group": "I4/m", "property": "plasma frequency and Fermi velocity", "method": {"name": "r²SCAN+rVV10", "program": "Our DFT code and BoltzTraP2 26.3.1", "known_error": "In our tests on 28 metals, its plasma frequencies missed the measured ones by 13% in the median and were mostly too high, most of all in the magnets Fe and FeSn, at 1.7 and 2.6 times the measured."}, "notes": ["BoltzTraP2 interpolated the bands from 282 irreducible k-points. The sums over the Fermi surface are at 300 K, without spin–orbit coupling. The plasma frequency is Drude's, unscreened. All electrons are taken to have one mean free path λ, which isn't calculated. Correlations that make electrons heavier are left out."], "structure": {"cell": {"a": 10.274, "c": 6.477}, "sites": [["La", "2a", 0, 0, 0], ["La", "8h", 0.2058, 0.4004, 0], ["Sn", "2b", 0, 0, 0.5], ["Te", "8h", 0.0981, 0.6984, 0]], "relaxed_in": "r²SCAN+rVV10", "starting_structure": "a calculated one from the Open Quantum Materials Database"}, "values": {"plasma_frequency_eV": 3.74, "rms_fermi_velocity_1e5_m_per_s": 5.95, "resistivity_times_mean_free_path_1e-16_ohm_m2": 21.9, "lowest_plasma_frequency_eV": 3.58, "highest_plasma_frequency_eV": 4.03, "resistivity_times_mean_free_path_along_best_axis_1e-16_ohm_m2": 18.8, "resistivity_times_mean_free_path_along_worst_axis_1e-16_ohm_m2": 23.9}, "ground_state": {"method": "r²SCAN+rVV10", "program": "our DFT code", "energy_above_hull_meV_per_atom": 0, "magnetic_order": "none"}, "repeats": [{"of": "a sum over the Fermi surface", "report": ["Fermi surface at 300 K, on the structure that our DFT code relaxed, by BoltzTraP2 on VASP's bands in r²SCAN+rVV10 without spin–orbit coupling.", "The plasma frequency is 3.58 eV in the ab plane and 4.03 along c, with a root mean square of 3.74. The root-mean-square velocity is 5.96 × 10⁵ m/s. On its own k-mesh and at 300 K, this sum has 0.52 states per eV and atom at the Fermi level.", "With one mean free path for all electrons, the resistivity times that path is 23.9 × 10⁻¹⁶ Ω m² in the ab plane and 18.8 along c, with a harmonic mean of 21.9.", "Each run chooses its own uniform k-mesh, which here has 2,048 points, so part of any difference from another run may be the mesh's."], "run_times": {"this_calculation": ["BoltzTraP2, band interpolation and Boltzmann transport, 3 runs (10 atoms, 6 bands): from 4 s (42 irreducible k-points) to 5 s (282 irreducible k-points) on 4 vCPUs, summing to 13 s."]}}], "notes_on_the_results": {"notes": ["The plasma frequency is 3.58 eV in the ab plane and 4.03 along c, with a root mean square of 3.74. On their own k-mesh, these sums have 0.52 states per eV and atom at the Fermi level.", "The resistivity times λ is 23.9 × 10⁻¹⁶ Ω m² in the ab plane and 18.8 along c, with a harmonic mean of 21.9."]}, "run_times": {"this_property": ["Our DFT code, r²SCAN+rVV10 single point with band energies, 3 runs (10 atoms, 160 k-points): from 16 s (bands at 42 k-points) to 38 s (bands at 320 k-points) on 16 vCPUs (AMD EPYC), summing to 70 s.", "BoltzTraP2, band interpolation and Boltzmann transport, 3 runs (10 atoms, 6 bands): from 3 s (42 irreducible k-points) to 4 s (282 irreducible k-points) on 4 vCPUs, summing to 10 s.", "Our DFT code, r²SCAN+rVV10 single point with band energies, 2 runs (10 atoms, 160 k-points): 26 s (bands at 282 k-points) and 36 s (bands at 320 k-points) on 16 vCPUs (AMD EPYC).", "Together these used 36 vCPU-minutes."]}}